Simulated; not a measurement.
{"formula": "TlUSbO6", "space_group": "Imma", "property": "electric field gradients and quadrupole couplings", "method": {"name": "r²SCAN", "program": "dft", "known_error": "In our tests on 74 crystals, 83 quadrupole couplings of various elements lay typically 10% from the measured ones, and within 25% four times in five, though small ones can be far off."}, "notes": ["The gradients are for atoms at rest. Vzz is the tensor's principal value of largest size. A coupling is the size of eQVzz/h, for the isotope's tabulated quadrupole moment Q (Stone, IAEA, INDC(NDS)-0833, 2021). A site's number counts its element's sites in the structure's order. The gradients are calculated with harder PAW data than usual, which can change the gradients at elements other than U by about a tenth.", "Spin–orbit coupling is left out, which can move the gradients at and beside Tl, U and Sb. In our tests it moved some heavy elements' by next to nothing, and Bi's in Bi₂Se₃ by over half.", "The remaining notes are on the crystal's structure and ground state.", "Where empty 5f levels set the gap, that in r²SCAN can be far narrower than a hybrid functional's, and we haven't tested it against measurement.", "With spin–orbit coupling a gap in r²SCAN is usually too narrow, so it needn't be nearer the real one than the gap without."], "caution": "Some of these results are doubtful; see the notes after them.", "values": {"sites": {"Tl": {"Vzz_1e21_V_per_m2": -18.0, "asymmetry": 0.14}, "U": {"Vzz_1e21_V_per_m2": -26.8, "asymmetry": 0.19, "Vzz_axis": "at 56° to its shortest bond (to O)"}, "Sb": {"Vzz_1e21_V_per_m2": -2.48, "asymmetry": 0.78, "isotope": "121Sb", "quadrupole_coupling_size_MHz": 32.6, "highest_NQR_line_MHz": 8.94}, "O1": {"Vzz_1e21_V_per_m2": 10.6, "asymmetry": 0.87, "isotope": "17O", "quadrupole_coupling_size_MHz": 6.58, "highest_NQR_line_MHz": 1.78}, "O2": {"Vzz_1e21_V_per_m2": 2.18, "asymmetry": 0.29, "isotope": "17O", "quadrupole_coupling_size_MHz": 1.35, "highest_NQR_line_MHz": 0.399}, "O3": {"Vzz_1e21_V_per_m2": 7.87, "asymmetry": 0.14, "isotope": "17O", "quadrupole_coupling_size_MHz": 4.87, "highest_NQR_line_MHz": 1.46}}}, "structure": {"cell": {"a": 7.35, "b": 7.9, "c": 10.759}, "sites": [["Tl", "4e", 0, 0.25, 0.5582], ["U", "4a", 0, 0, 0], ["Sb", "4c", 0.25, 0.25, 0.25], ["O", "4e", 0, 0.25, 0.3157], ["O", "4e", 0, 0.25, 0.9344], ["O", "16j", 0.1982, 0.0729, 0.1242]], "relaxed_in": "r²SCAN", "starting_structure": "a calculated one from the Alexandria database"}, "ground_state": {"method": "r²SCAN", "program": "dft", "energy_above_hull_meV_per_atom": 12, "magnetic_order": "none"}, "notes_on_the_results": {"notes": ["Where the asymmetry is near 1, Vzz's sign and axis say little."]}, "run_times": {"this_property": ["r²SCAN single point with electric field gradients (18 atoms, 5×5×5 k-mesh, 800 eV cutoff): 2.5 min on 4 vCPUs (Intel Xeon)."]}}